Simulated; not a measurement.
{"formula": "CrON", "space_group": "C2/m", "property": "lattice thermal conductivity", "of": {"temperature_K": 300}, "method": {"name": "the phonons' Boltzmann equation with three-phonon, four-phonon and isotope scattering but none by spins, and wave-like tunnelling between branches, on forces from r²SCAN", "program": "The DFT code, phono3py 4.13 and FourPhonon 1.3, with our own scripts for the force constants", "known_error": "In our test of r²SCAN near 300 K on 44 crystals that are bonded in three dimensions, it lay typically 13% above single crystals' measured values and 50% above polycrystals', and one in ten was off by a factor of 2. None of those was a metal or a magnet, or held hydrogen."}, "notes": ["The conductivity is a mean over directions, for the perfect lattice as it is at 0 K, whether or not that survives to this temperature.", "The force constants were fitted to the forces in 118 randomly displaced supercells, with Born charges found by perturbation theory with PBEsol+U, on the crystal as relaxed in that, with a U of 2.8 eV on Cr.", "The strongest bonds set the cubic forces' share, which says little of a loosely held atom.", "The carriers' medians are weighted by the heat that each mode carries, and that of the free path needn't be the product of the other two. These medians follow whichever modes still carry the heat, so more scattering can raise them.", "Branches are counted from the lowest at each wavevector.", "The phonons' mesh has 2,142 wavevectors, and a listed mode's share of the heat is that of all its equivalent wavevectors together. The modes nearest Γ also stand for the longer waves that the mesh misses, so their shares, and those of the lowest frequencies, depend on the mesh.", "Tunnelling between branches is in the conductivity, and is left out of the shares of the heat and of the medians.", "The grains' walls are taken to scatter every phonon. The values by axis within one grain include tunnelling.", "The crystal is taken as perfectly ordered, and any mixing of its elements on one kind of site, as in a solid solution, would usually lower the conductivity, and greatly if their masses differ widely.", "The heat capacity and the diffusivity too are the vibrations' alone.", "Wavevectors q are in the reciprocal axes of the conventional cell.", "The remaining notes are on the crystal's structure and ground state.", "r²SCAN can choose the wrong magnetic order, or give one to a crystal that really has none."], "caution": "The crystal's structure or ground state is in some doubt; see the notes after the results.", "structure": {"cell": {"a": 6.5, "b": 2.97, "c": 5.249, "beta": 83.42}, "sites": [["Cr", "4i", 0.1792, 0, 0.2602], ["O", "4i", 0.1339, 0, 0.6339], ["N", "4i", -0.0942, 0.5, -0.0389]], "relaxed_in": "r²SCAN", "starting_structure": "a calculated one from the Alexandria database"}, "values": {"conductivity_W_per_m_K": 36, "conductivity_by_axis_W_per_m_K": {"a": 34, "b": 33, "c": 42}, "isotopically_pure_conductivity_W_per_m_K": 37, "conductivity_in_100_nm_grains_W_per_m_K": 21, "conductivity_by_axis_within_one_100_nm_grain_W_per_m_K": {"a": 21, "b": 20, "c": 24}, "frequency_below_which_heat_is_carried_in_100_nm_grains_cm-1": {"50%": 194, "90%": 348}, "percent_of_heat_by_the_lowest_three_branches_in_100_nm_grains": 75, "lattice_thermal_diffusivity_mm2_per_s": 11, "isochoric_heat_capacity_MJ_per_m3_K": 3.24, "heat_carriers": {"median_free_path_nm": 54, "median_speed_km_per_s": 5.1, "median_lifetime_ps": 10, "percent_of_heat_capacity_that_carries_half_the_heat": 1.8}, "frequency_below_which_heat_is_carried_cm-1": {"50%": 152, "90%": 289}, "percent_of_heat_by_frequency_cm-1": {"0 to 50": 8, "50 to 100": 21, "100 to 150": 20, "150 to 200": 19, "200 to 250": 15, "250 to 300": 8, "300 to 350": 3, "350 to 400": 2, "over 400": 4}, "percent_of_heat_by_branch": {"1": 30, "2": 26, "3": 28, "4": 5, "5": 4, "6": 2, "7 to 18": 5}, "modes_that_carry_the_most_heat": [{"branch": 3, "at": "q = (0, 0, 1/9)", "equivalent_wavevectors": 2, "frequency_cm-1": 68, "speed_km_per_s": 9.4, "lifetime_ps": 68, "percent_of_heat": 2.4}, {"branch": 3, "at": "q = (0, 1/17, 1/9)", "equivalent_wavevectors": 4, "frequency_cm-1": 91, "speed_km_per_s": 9.3, "lifetime_ps": 36, "percent_of_heat": 2.0}, {"branch": 3, "at": "q = (0, 1/17, 0)", "equivalent_wavevectors": 2, "frequency_cm-1": 51, "speed_km_per_s": 7.7, "lifetime_ps": 94, "percent_of_heat": 2.0}, {"branch": 2, "at": "q = (0, 1/17, 0)", "equivalent_wavevectors": 2, "frequency_cm-1": 38, "speed_km_per_s": 5.8, "lifetime_ps": 110, "percent_of_heat": 1.4}, {"branch": 1, "at": "q = (0, 1/17, 1/9)", "equivalent_wavevectors": 4, "frequency_cm-1": 44, "speed_km_per_s": 4.7, "lifetime_ps": 93, "percent_of_heat": 1.4}, {"branch": 1, "at": "q = (0, 0, 1/9)", "equivalent_wavevectors": 2, "frequency_cm-1": 42, "speed_km_per_s": 5.8, "lifetime_ps": 94, "percent_of_heat": 1.3}, {"branch": 3, "at": "q = (1/7, 0, 1/9)", "equivalent_wavevectors": 2, "frequency_cm-1": 106, "speed_km_per_s": 11, "lifetime_ps": 30, "percent_of_heat": 1.3}, {"branch": 3, "at": "q = (1/7, 1/17, 1/9)", "equivalent_wavevectors": 4, "frequency_cm-1": 118, "speed_km_per_s": 10, "lifetime_ps": 18, "percent_of_heat": 1.1}], "heat_capacity_weighted_anharmonic_linewidth_percent_of_frequency": 0.68, "cubic_forces_at_classical_thermal_displacements_percent_of_harmonic": 13, "four_phonon_percent_of_heat_carrying_phonons_scattering": 2, "tunnelling_percent_of_conductivity": 1}, "ground_state": {"method": "r²SCAN", "program": "dft", "energy_above_hull_meV_per_atom": 411, "magnetic_order": "antiferromagnetic"}, "notes_on_the_results": {"notes": ["The forces are those of the antiferromagnetic state that was calculated, at 0 K. Its spins then have less symmetry than the crystal, so the fit averages the force constants over their domains, and misses the harmonic forces by 2.2%. Heat that the spins carry is left out, and so is their scattering of phonons. That scattering would lower the lattice's part, above all where the spins are disordered. In our test at 300 K, MnF₂, MnO and MnTe, and NiO and Fe₂O₃ with a U, came out at 0.7 to 1.4 times their measured conductivities, but Cr₂O₃ at 3.4 times.", "The conductivity would be 2% higher without four-phonon scattering, and 1% lower in the relaxation-time approximation.", "Our own correction for the longest sound waves, which phono3py's mesh samples poorly, gives 10% of the conductivity.", "By the fitted force constants, the lowest optical mode at Γ is 238 cm⁻¹, moving the atoms mostly along b, with 87% of its kinetic energy on Cr; and the lowest mode of the waves that double the cell, at q = (0, 0, 1/2), is 161 cm⁻¹, moving the atoms mostly along b, with 70% of its kinetic energy on Cr and 20% on N. A mode can be low because its atoms are heavy, so these shares needn't show which atom is held most loosely.", "A separate calculation of its harmonic spectrum, by frozen waves, found no imaginary mode at its own wavevectors.", "The remaining notes are on the crystal's structure and ground state.", "Another structure of this formula, one from Alexandria in space group I4/mmm, lies 108 meV per atom below the crystal.", "Without a U, the gap in r²SCAN of a compound with moments on an open d shell can be several times too narrow."]}, "run_times": {"this_property": ["Drawing of randomly displaced supercells: 2 s on 4 vCPUs (AMD EPYC).", "r²SCAN single point, 122 runs (spin-polarised): from 23 s (36 atoms, 60 k-points) to 1.8 min (60 atoms, 56 k-points) on 16 vCPUs, summing to 1.7 h.", "PBEsol+U single point, 7 runs (12 atoms, spin-polarised): from 7 s (60 k-points, light settings) to 16 s (96 k-points) on 4 vCPUs (AMD EPYC), summing to 84 s.", "PBEsol+U single point, 2 runs (12 atoms, spin-polarised): 11 s (480 k-points) and 14 s (396 k-points) on 16 vCPUs (AMD EPYC).", "PBEsol+U search for the lowest filling of the orbitals, 2 runs (12 atoms, 36 k-points, spin-polarised, light settings): 5 to 23 s each on 4 vCPUs (AMD EPYC).", "PBEsol+U relaxation (12 atoms, 192 k-points, spin-polarised, 7 steps): 15 s on 16 vCPUs (AMD EPYC).", "PBEsol+U single point with band energies, 3 runs (12 atoms, 396 k-points, spin-polarised): from 10 s (bands at 46 k-points) to 31 s (bands at 645 k-points) on 16 vCPUs (AMD EPYC), summing to 53 s.", "PBEsol+U DFPT permittivity and Born charges with their ground state (12 atoms, 396 k-points, 720-point k-mesh for the density and further k-points of its own for the field's response, spin-polarised): 3.6 min on 16 vCPUs (AMD EPYC).", "phono3py and FourPhonon, phonon Boltzmann transport with three-phonon scattering and randomly sampled four-phonon processes, after a fit of force constants to given forces (6 atoms, 2,142 three-phonon q-points): 5.5 min on 16 vCPUs (AMD EPYC).", "Together these used 30 vCPU-hours."]}}